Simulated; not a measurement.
{"formula": "Cs2MgU2Te6", "space_group": "C2/m", "property": "electric field gradients and quadrupole couplings", "method": {"name": "r²SCAN+rVV10", "program": "dft", "known_error": "In our tests on 74 crystals, none a known magnet or with a U, 83 quadrupole couplings lay typically 10% from the measured ones, but small ones can be far off, and in four salts with nearly degenerate d orbitals Fe's Mössbauer splittings were mostly 1.6 to 3 times too large."}, "notes": ["The gradients are for atoms at rest. Vzz is the tensor's principal value of largest size. A coupling is the size of eQVzz/h, for the isotope's tabulated quadrupole moment Q (Stone, IAEA, INDC(NDS)-0833, 2021). A site's number counts its element's sites in the structure's order.", "Spin–orbit coupling is left out, which can move the gradients at and beside U and Te. In our tests it moved some heavy elements' by next to nothing, and Bi's in Bi₂Se₃ by over half.", "The gradients are those of the magnetic state, whose order, uneven filling of the orbitals or slight distortion can give a site a gradient or an asymmetry that the structure's symmetry forbids. Where it makes a site's atoms differ, the largest is given. An NQR line leaves out the hyperfine field of that order, which would split it.", "The remaining notes are on the crystal's structure and ground state.", "A partly filled 5f shell has several states in r²SCAN, and a calculation can end in one that is up to 0.1 eV per atom above the lowest, with another gap and another ranking of the magnetic orders. In our tests, r²SCAN's volumes for metals with moments on uranium ran from 4% too small to 7% too large.", "DFT can miss strong correlation in the 5f bands of uranium, so the real states at the Fermi level may be quite different.", "r²SCAN+rVV10 can give a metal moments that are too large, or that the real one lacks, and can choose the wrong order."], "caution": "Some of these results are doubtful; see the notes after them.", "values": {"sites": {"Cs": {"Vzz_1e21_V_per_m2": -9.1, "asymmetry": 0.02, "isotope": "133Cs", "quadrupole_coupling_size_MHz": 0.755, "highest_NQR_line_MHz": 0.162}, "Mg": {"Vzz_1e21_V_per_m2": 0.22, "asymmetry": 0.7, "Vzz_axis": "towards a neighbouring Te", "isotope": "25Mg", "quadrupole_coupling_size_MHz": 1.07, "highest_NQR_line_MHz": 0.298}, "U": {"Vzz_1e21_V_per_m2": null}, "Te1": {"Vzz_1e21_V_per_m2": 5.51, "asymmetry": 0.01}, "Te2": {"Vzz_1e21_V_per_m2": 5.15, "asymmetry": 0.89}}}, "structure": {"cell": {"a": 7.599, "b": 13.115, "c": 9.424, "beta": 105.6}, "sites": [["Cs", "4g", 0, 0.1681, 0], ["Mg", "2c", 0, 0, 0.5], ["U", "4h", 0, 0.3324, 0.5], ["Te", "4i", 0.2728, 0, 0.3094], ["Te", "8j", 0.2296, 0.1632, 0.688]], "relaxed_in": "r²SCAN+rVV10", "starting_structure": "a calculated one from the Alexandria database"}, "ground_state": {"method": "r²SCAN+rVV10", "program": "dft", "energy_above_hull_meV_per_atom": 47, "magnetic_order": "ferromagnetic", "kind_of_order_is_decided_in_this_method": false}, "notes_on_the_results": {"notes": ["In 10²¹ V/m², Vzz comes out as −2.93 (asymmetry 0.85) at U. That isn't given as a value, since the f shell may be partly filled, and this calculation can't be relied on for which of its orbitals are filled.", "At Cs, Te1 and Te2, a coarser mesh of k-points may change the gradient by up to a quarter, or by 0.04 × 10²¹ V/m² where it is small.", "Where the asymmetry is near 1, Vzz's sign and axis say little.", "The remaining notes are on the crystal's structure and ground state.", "The ground state's moments on uranium are the spins alone, without the orbital moments that spin–orbit coupling brings. The real moments on uranium, and their order, may be quite different, and in many such metals they vanish.", "The magnetic order is undecided, since the states that were compared may fill their orbitals differently.", "The gap depends on the magnetic order: on the k-points of the final runs in r²SCAN+rVV10, an order with opposed spins at +5.3 meV per U has a gap of about 0.4 eV, where the given order has none.", "The ground state's bands, in r²SCAN+rVV10, touch or overlap only slightly, and that functional can close a real gap.", "Spin–orbit coupling takes the ground state's density of states at the Fermi level from 0.16 to 0.21 per eV per atom."]}, "run_times": {"this_property": ["r²SCAN+rVV10 single point with electric field gradients, 2 runs (11 atoms, spin-polarised): 3.5 min (192 k-points) and 8.7 min (486 k-points) on 16 vCPUs (Intel Xeon)."]}}